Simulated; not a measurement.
{"material": "amorphous Nb₆₂Bi₃₈ oxide", "nominal_atomic_percent": {"Bi": 12.18, "Nb": 19.87, "O": 67.95}, "how_its_cells_were_made": "The learned potential PET-MAD-S 1.6 cooled 6 melts of about 100 atoms (starting temperature 3600 to 4000 K) at 80 to 87 K/ps, with its pressure corrected to DFT's, to 45% of their starting temperature, and then to 300 K in a few ps. VASP, in r²SCAN+rVV10 without spin, then relaxed each glass's atoms and volume at 0 K. Springs kept the hot anions from pairing. So fast a quench leaves more disorder than a real glass has, and the composition may really crystallise or unmix.", "cell": "Number 1 of 6. One cell's values scatter about the glass's.", "atoms_in_the_cell": {"Bi": 12, "Nb": 20, "O": 68}, "structure": {"method": "A learned potential's quench, last relaxed in r²SCAN+rVV10 by our DFT code.", "cubic_cell_side_angstrom": 11.713, "positions_angstrom": {"Bi": [[6.49, 11.55, 6.54], [1.29, 4.15, 2.8], [6.87, 9.34, 10.04], [3.73, 10.52, 0.38], [10.88, 10.31, 4.01], [10.66, 3.7, 10.99], [2.33, 8.33, 3.37], [10.08, 9.96, 8.03], [1.45, 0.02, 9.7], [11.59, 6.91, 9.06], [6.62, 0.38, 2.02], [1.76, 4.64, 6.83]], "Nb": [[1.96, 6.65, 0.41], [2.92, 1.32, 6.83], [5.56, 9.55, 3.94], [8.04, 8.88, 2.22], [4.45, 2.89, 1.59], [0.29, 0.84, 1.12], [10.13, 6.48, 1.47], [8.15, 8.13, 6.13], [7.49, 2.86, 9.35], [3.71, 7.55, 9.61], [5.13, 4.98, 10.64], [9.93, 9.75, 11.45], [5.41, 0.51, 9.5], [9.69, 4.07, 7.14], [4.5, 7.51, 6.13], [2.86, 0.12, 3.37], [11.21, 6.49, 4.98], [11.1, 1.31, 6.55], [2.18, 3.28, 10.41], [1.67, 9.39, 6.93]], "O": [[0.11, 9.89, 6.14], [1.67, 1.35, 2.51], [8.3, 10.0, 6.48], [2.3, 8.41, 0.82], [3.51, 8.17, 7.8], [2.25, 1.74, 8.6], [6.41, 7.36, 6.48], [11.59, 3.32, 6.79], [11.11, 2.49, 1.09], [10.18, 8.59, 1.31], [7.15, 1.2, 8.48], [0.04, 6.6, 0.27], [2.64, 8.46, 5.54], [6.17, 2.4, 2.25], [1.9, 6.95, 9.99], [3.46, 2.38, 0.11], [9.01, 2.52, 10.33], [1.5, 10.52, 3.66], [3.91, 4.0, 9.67], [2.42, 10.98, 7.43], [3.84, 6.41, 11.38], [7.84, 3.9, 7.83], [10.37, 0.32, 5.18], [11.06, 0.03, 2.41], [9.49, 5.13, 0.39], [1.75, 11.32, 0.41], [10.24, 4.83, 8.71], [1.2, 1.16, 5.95], [8.05, 9.39, 0.27], [0.29, 7.88, 4.01], [4.31, 0.64, 1.96], [9.78, 5.2, 5.67], [3.12, 3.08, 6.37], [9.4, 2.19, 6.8], [11.13, 0.29, 8.13], [2.09, 6.06, 2.21], [3.57, 0.62, 4.96], [8.81, 10.4, 2.83], [6.1, 11.13, 10.96], [1.75, 4.45, 0.09], [1.24, 4.28, 9.19], [4.66, 7.78, 4.21], [5.13, 4.45, 0.74], [5.26, 6.54, 9.35], [9.1, 7.77, 7.67], [0.99, 5.1, 4.77], [3.65, 0.04, 10.18], [4.68, 0.84, 7.6], [8.8, 10.35, 9.8], [6.88, 4.54, 10.24], [8.41, 6.99, 2.16], [0.2, 6.78, 6.71], [3.36, 3.55, 2.93], [0.78, 8.87, 8.5], [6.22, 11.4, 3.96], [9.6, 7.7, 4.98], [10.85, 5.69, 2.95], [5.83, 2.15, 10.32], [10.89, 11.33, 11.51], [10.67, 8.6, 10.26], [6.2, 9.45, 2.0], [6.11, 10.58, 8.44], [0.92, 1.81, 10.83], [5.31, 9.8, 5.82], [3.86, 10.1, 3.04], [3.85, 5.89, 6.23], [4.27, 9.07, 10.39], [7.28, 8.62, 4.14]]}}, "density": {"method": "The volume that VASP's r²SCAN+rVV10 gave after the learned potential's quench.", "known_error": "It was 4% from the measured density (root mean square) in 45 oxide glasses and dense films.", "g_per_cm3": 5.64}, "thermal_conductivity": {"method": "Calculated by the harmonic theory of Allen and Feldman, in r²SCAN+rVV10 without spin, by our plane-wave PAW DFT code. That relaxed the cell's atoms again at its volume, to 0.003 eV/Å, and found its force constants by perturbation theory, at 500 eV and Γ. They were interpolated to 4×4×4 wavevectors, with the long-ranged forces of the Born charges. A mode's diffusivity sums its couplings to the others by the heat flux, and we gave that sum's delta function a Gaussian's standard deviation of 0.96 meV, which is four spacings of the lower half of the modes. The modes have Bose–Einstein statistics, and the structure is frozen at every temperature. Anharmonicity, the long free paths of sound waves, any electrons' heat and a film's interfaces are left out.", "known_error": "It usually reads low, and it failed its check on films. For about 55 bulk oxide glasses at room temperature, it gave a median 0.8 of the measured value, and 0.65 to 1.1 for eight in ten. About a quarter of those were measured as diffusivities, which we multiplied by our own heat capacities. For 19 oxide and nitride films the median was 0.8 too, but that range was 0.5 to 1.6, and it predicted the changes between one laboratory's films no better than assuming none. In–Zn and In–Ga–Zn oxides read 0.45 to 0.75, and no oxide of Hf or Zr could be checked. Other temperatures are nearly unchecked, and the cold values can be much lower still, as Si₃N₄'s was at 100 K.", "at_300_k_w_per_m_k": 0.592, "along_x_y_and_z_at_300_k_w_per_m_k": [0.613, 0.554, 0.609], "by_temperature_w_per_m_k": {"100 K": 0.313, "150 K": 0.418, "200 K": 0.495, "250 K": 0.551, "300 K": 0.592, "400 K": 0.645, "500 K": 0.675, "600 K": 0.693}}, "dielectric_response": {"method": "Perturbation theory in r²SCAN+rVV10 by our DFT code, on a shifted 2×2×2 mesh, with the ions' part from the harmonic modes at Γ. One soft mode can dominate that part in a cell.", "known_error": "These weren't themselves checked against measurements. In 356 oxide cells both constants were a median 2% above those of a method in VASP, whose static constant erred by about 25% against measured oxides. That one was 1.6 to 1.8 times too high for five of nine films with much La or Zr, and only 0.4 to 0.6 of the four highest measured constants, those of Nb₂O₅, SrTa₂O₆, LaLuO₃ and a bismuth borate.", "electronic_dielectric_constant": 4.54, "static_dielectric_constant": 27.3, "mean_born_charges_e": {"Bi": 4.57, "Nb": 5.81, "O": -2.52}}, "run_times": ["r²SCAN+rVV10 relaxation, perturbation theory with a field and Allen–Feldman sums in our DFT code (100 atoms): 764 s on 16 vCPUs (AMD EPYC)."]}